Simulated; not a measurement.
{"formula": "Ge3N4", "space_group": "P6_3/m", "property": "relaxed structure and ground state", "method": {"name": "SCAN", "program": "VASP 6.6.1", "in_general": "The crystal is relaxed with density functional theory in VASP, a plane-wave PAW code, using SCAN, a meta-GGA functional, with spin. DFT starts from a learned potential's guess (PET-MAD or PET-OMat) where that lies near the starting structure, and from the starting structure too where the guess goes far. A few collinear magnetic orders are tried wherever a moment survives, and the relaxation keeps the starting symmetry unless such an order lowers it. All this is at 0 K, for perfectly ordered crystals, without zero-point energy, spin–orbit coupling, a Hubbard U or long-range dispersion forces. VASP gives the energies, forces and stresses, and our own optimiser moves the atoms and the cell, with the stress corrected for the finite cutoff."}, "values": {"volume_Å3_per_atom": 12.37, "density_g_per_cm3": 5.25, "formation_energy_eV_per_atom": -0.12, "band_gap_eV": 2.44, "least_direct_gap_eV": 2.44, "magnetic_order": "none"}, "structure": {"cell": {"a": 8.052, "c": 3.084}, "sites": [["Ge", "6h", 0.171, 0.4062, 0.25], ["N", "2c", "1/3", "2/3", 0.25], ["N", "6h", 0.3305, 0.303, 0.25]], "relaxed_in": "SCAN", "starting_structure": "a calculated one from the Materials Project", "before_relaxation": {"space_group": "P6_3/m", "cell": {"a": 8.051, "c": 3.084}, "sites": [["Ge", "6h", 0.1709, 0.4063, 0.25], ["N", "2c", "1/3", "2/3", 0.25], ["N", "6h", 0.3304, 0.3031, 0.25]]}}, "notes_on_the_results": {"notes": ["Relaxed Ge₃N₄: space group P6_3/m, 14 atoms in the primitive cell, 12.37 Å³ per atom, 5.25 g/cm³", "Neighbours: Ge has 4 N (1 at 1.83, 2 at 1.84 and 1 at 1.85 Å) [GeN₄ tetrahedron, angles 105 to 114°]. N1 has 3 Ge at 1.83 Å. N2 has 3 Ge (2 at 1.84 and 1 at 1.85 Å). The shortest Ge–Ge distance is 3.08 Å.", "Formation energy: −0.120 eV per atom, from Ge (space group Fd-3m) and N₂ molecules.", "Magnetism: no moments survive from a start with parallel spins.", "Band gap (SCAN): 2.44 eV, direct, at Γ."]}, "run_times": {"this_calculation": ["VASP, SCAN single point, 2 runs (14 atoms): 5.7 min (160 k-points) and 7.8 min (54 k-points, spin-polarised, light settings) on 4 vCPUs (AMD EPYC).", "The learned potential PET-OMat, finite-difference Hessian to precondition DFT's relaxation (14 atoms): 10 s on 4 vCPUs (AMD EPYC).", "VASP, SCAN relaxation (14 atoms, 54 k-points, 3 steps): 4.2 min on 16 vCPUs (AMD EPYC).", "VASP, SCAN single point with band energies (14 atoms, 72 k-points, bands at 70 k-points): 4.6 min on 16 vCPUs (Intel Xeon).", "Together these used 3.3 vCPU-hours."]}}